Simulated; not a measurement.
{"material": "amorphous SiO₂/largely crystalline HfO₂ with an oxide layer of 75% Dy and 25% Y", "family": "dipole layers between amorphous silica and largely crystalline hafnia", "design": {"dopant": "Y", "codopant": "Dy", "share": 75}, "added_cations_1e14_per_cm2": {"Dy": 5.44, "Y": 1.81}, "method": "Learned potentials made this structure. NEP89 quenched the two films, and PET-MAD relaxed them, and then, with every mass set to 25 u, melted the middle of the stack at 5000 K, held it at 3200 K for 4.5 ps, cooled it to 1400 K in 9 ps and then to 100 K, and relaxed it. r²SCAN in our DFT code at 500 eV (PAW, Γ point, dipole correction) then relaxed it for up to 12 steps, towards 0.12 eV/Å. Atoms tagged 0 stayed where the potentials put them, and those tagged 2 moved as one body. The undoped stacks' and crystalline oxides' values were calculated beforehand in our DFT code, with the same PAW files. A threshold shift is the vacuum step of a blank, which is the same stack with a layer of HfO₂, less this stack's. The learned potential is poor for open 4f shells, so it melted Y in place of Dy, and only the DFT relaxation tells the two apart. There Dy is trivalent, with its 4f electrons held in the core, so their levels are left out of the gap.", "check_against_measurements": "This method missed its check: for six elements, differences between mean shifts were 0.32 V off, where 0.25 was allowed and predicting no change gives 0.44. That supports a large change's direction, and not its size. The other quantities are unchecked. Measured with Dy alone, in other stacks: about −0.25 V from a 1 nm cap, of which an unknown share reached the interface (Van Elshocht et al., Journal of Vacuum Science and Technology B 27, 209, 2009). Measured with Y alone, in other stacks: −0.14 V for 0.1 nm of its oxide, and −0.22 V for 0.7 nm (Zheng et al., IEEE Transactions on Electron Devices, 2022).", "limits": "There is no silicon channel, gate metal or fixed charge, and the layer was put at the interface by hand. The potentials have no explicit long-range electrostatics. PET-MAD's energies favour large dipoles more than r²SCAN's do, so it probably exaggerates differences between layers. The slab's free faces can set its gap. The melt's height is fixed by an assumed volume for each oxide, which the added thickness mostly repeats.", "note": "This is one small glass. Its step scatters from glass to glass by 0.6 to 1.2 V, depending on the layer, so only the mean of many is a prediction. A state's shares are as our DFT code divides it among the atoms, and another division would give other shares.", "caution": "Some of these results are doubtful; see the notes after them.", "zero_of_the_shifts": "The blank only adds HfO₂ to HfO₂, which should shift nothing, yet its vacuum step lies 0.26 ± 0.05 V from that of the stack with no layer, for an unknown cause. So the zero of these shifts is unsure by about that much, and those from the blank were mostly more negative than the measured ones.", "threshold_shift_of_all_cells_V": {"mean": -0.321, "standard_error": 0.068, "cells": 128, "mean_from_the_stack_with_no_layer": -0.056}, "r2SCAN": {"vacuum_step_hafnia_less_silica_eV": -0.465, "slab_gap_eV": 4.082, "highest_filled_state_shares": {"O": 0.95, "Si": 0.0, "Hf": 0.04, "Dy": 0.0, "Y": 0.0}, "lowest_empty_state_shares": {"O": 0.46, "Si": 0.0, "Hf": 0.54, "Dy": 0.0, "Y": 0.0}, "threshold_shift_V": -1.162, "largest_force_left_eV_per_angstrom": 0.117, "dopants": {"Dy": {"effective_coordination_number": 5.58, "oxygen_bond_angstrom": 2.273, "share_of_its_oxygens_on_Si": 0.57, "share_of_its_oxygens_on_Hf": 0.46}, "Y": {"effective_coordination_number": 5.12, "oxygen_bond_angstrom": 2.257, "share_of_its_oxygens_on_Si": 0.5, "share_of_its_oxygens_on_Hf": 0.42}}, "Si_O_Si_bridges": 40, "oxygens_on_one_Si": 16, "O_O_bonds": 0}, "structure_from_the_learned_potentials": {"cell_angstrom": [10.5, 10.5, 29.0], "elements": "O O O Si O Si Si Si O O O O O O Si O Si Si O O O O O O Si O Si O O Si Si Si O Si O O O Si Si O O O O O O O O Si O O O Si O Si O O O O O O Si O Si O Si O Si O Si O Si O O O O O O O Hf O O O O O O Hf Hf Hf O Hf O Hf O O Hf O O O O O O O O O O Hf O O Hf O O O O Hf O Hf Hf O O O O Hf O Hf O O Hf O O O Hf Hf O O Hf Hf Hf Hf O Hf Hf O O Hf O O Dy O Dy O O Dy O Y Dy O O O Dy Dy O O Y O", "tags": "10100011111111100111100011000101010111110011101110101110000000100111000011211211212212221111122212121121122211221111222221211221111121222221222111111111111111111111", "positions_angstrom": [[4.086, 6.1, 10.344], [4.009, 0.845, 5.655], [0.54, 4.014, 12.489], [4.506, 9.771, 5.77], [3.148, 3.468, 6.123], [2.521, 4.906, 6.719], [3.141, 5.008, 9.677], [9.064, 2.97, 9.147], [4.04, 10.292, 11.833], [1.211, 7.893, 9.808], [3.263, 4.747, 13.755], [9.438, 10.367, 12.421], [1.577, 5.05, 10.186], [8.182, 8.242, 12.802], [4.73, 4.992, 14.389], [4.399, 2.02, 8.015], [7.486, 9.611, 5.962], [4.102, 2.124, 9.612], [5.753, 3.696, 14.16], [2.829, 1.21, 10.072], [6.47, 10.436, 12.299], [7.993, 0.663, 5.82], [10.472, 0.589, 6.205], [8.596, 8.468, 5.547], [5.527, 0.153, 11.066], [5.678, 7.792, 11.411], [9.773, 7.464, 6.103], [3.448, 8.718, 5.059], [9.188, 4.302, 8.233], [2.599, 0.559, 11.539], [3.411, 1.947, 6.718], [7.873, 4.744, 10.927], [0.634, 7.739, 5.214], [0.31, 4.371, 10.938], [2.069, 1.305, 7.376], [2.017, 1.551, 12.667], [0.17, 7.878, 12.266], [9.342, 8.841, 11.884], [1.524, 8.234, 11.378], [7.853, 3.264, 10.198], [2.666, 6.396, 6.011], [0.243, 10.16, 8.6], [9.284, 8.719, 10.232], [3.745, 3.595, 10.11], [9.432, 5.278, 10.814], [9.349, 5.873, 6.03], [5.783, 9.861, 9.681], [2.397, 8.872, 16.464], [1.55, 9.853, 11.401], [8.902, 1.745, 8.099], [5.356, 1.68, 10.534], [9.834, 4.478, 6.744], [6.774, 5.675, 10.259], [7.355, 3.614, 13.839], [10.369, 2.907, 10.191], [1.863, 9.152, 6.899], [10.144, 7.732, 7.68], [6.03, 9.548, 5.189], [9.42, 3.087, 5.939], [0.948, 4.583, 6.893], [9.185, 1.55, 6.498], [3.348, 5.159, 8.076], [5.56, 6.774, 10.209], [7.209, 9.273, 7.524], [2.166, 7.961, 5.785], [5.864, 3.027, 17.877], [10.43, 8.607, 9.049], [7.581, 4.638, 12.532], [1.078, 0.036, 7.26], [4.611, 9.432, 7.368], [5.838, 8.989, 8.322], [5.655, 7.423, 8.711], [3.668, 8.398, 17.388], [3.08, 5.454, 18.804], [1.715, 4.221, 23.889], [8.226, 1.414, 18.909], [8.192, 7.117, 19.785], [4.154, 0.712, 23.938], [9.55, 1.251, 16.44], [9.984, 6.814, 15.075], [1.75, 2.474, 21.932], [4.542, 5.333, 15.963], [1.714, 0.72, 23.885], [6.966, 7.715, 23.889], [2.401, 10.471, 16.142], [5.591, 4.215, 22.415], [0.343, 4.217, 22.413], [8.259, 5.964, 23.513], [0.579, 4.274, 20.205], [9.686, 2.536, 19.39], [6.08, 8.774, 14.736], [9.897, 6.01, 19.702], [3.154, 2.889, 16.44], [4.156, 4.214, 23.939], [5.591, 0.713, 22.416], [9.404, 0.716, 23.941], [9.152, 9.228, 18.518], [1.752, 9.465, 21.931], [7.773, 7.235, 16.291], [9.407, 4.216, 23.939], [4.489, 0.59, 17.827], [0.372, 7.759, 20.244], [9.722, 2.468, 22.123], [6.0, 0.25, 20.05], [5.814, 5.836, 18.071], [8.258, 9.463, 23.514], [9.728, 9.469, 22.125], [4.474, 2.463, 22.126], [7.397, 9.08, 19.77], [8.456, 4.462, 19.709], [7.001, 5.966, 21.93], [9.726, 5.966, 22.12], [10.027, 6.194, 17.736], [9.511, 8.161, 16.709], [3.067, 2.851, 19.062], [9.788, 4.902, 16.193], [8.256, 2.465, 23.516], [4.476, 9.462, 22.123], [7.002, 9.46, 21.932], [6.966, 4.218, 23.886], [1.716, 7.714, 23.883], [2.881, 4.335, 20.283], [1.752, 5.962, 21.927], [6.403, 1.18, 18.002], [7.507, 1.08, 16.248], [4.476, 5.963, 22.123], [0.34, 0.719, 22.416], [6.383, 9.159, 18.08], [5.768, 7.754, 20.283], [9.641, 3.262, 17.389], [0.529, 9.642, 19.344], [2.653, 1.298, 17.693], [9.408, 7.714, 23.936], [10.488, 0.816, 20.344], [0.343, 7.715, 22.411], [5.594, 7.713, 22.416], [3.007, 5.963, 23.511], [3.006, 2.465, 23.514], [4.156, 7.713, 23.94], [6.706, 5.637, 19.778], [3.007, 9.462, 23.513], [7.0, 2.464, 21.933], [6.963, 0.714, 23.886], [4.35, 4.251, 17.663], [0.039, 1.986, 14.868], [2.653, 7.515, 12.245], [4.336, 9.393, 19.327], [0.99, 4.672, 15.325], [10.137, 1.857, 12.708], [5.487, 6.323, 13.854], [2.492, 7.979, 15.087], [7.699, 6.727, 14.163], [0.434, 1.121, 17.925], [7.552, 10.317, 14.134], [5.604, 7.563, 16.663], [0.992, 8.624, 17.338], [8.007, 2.185, 13.538], [9.388, 9.837, 15.62], [1.447, 6.437, 13.986], [4.637, 8.344, 13.119], [2.382, 10.297, 19.164], [5.126, 4.41, 20.336], [2.126, 2.975, 14.535], [8.176, 4.514, 14.952]]}, "structure_after_r2SCAN": {"cell_angstrom": [10.5, 10.5, 29.0], "elements": "O O O Si O Si Si Si O O O O O O Si O Si Si O O O O O O Si O Si O O Si Si Si O Si O O O Si Si O O O O O O O O Si O O O Si O Si O O O O O O Si O Si O Si O Si O Si O Si O O O O O O O Hf O O O O O O Hf Hf Hf O Hf O Hf O O Hf O O O O O O O O O O Hf O O Hf O O O O Hf O Hf Hf O O O O Hf O Hf O O Hf O O O Hf Hf O O Hf Hf Hf Hf O Hf Hf O O Hf O O Dy O Dy O O Dy O Y Dy O O O Dy Dy O O Y O", "tags": "10100011111111100111100011000101010111110011101110101110000000100111000011211211212212221111122212121121122211221111222221211221111121222221222111111111111111111111", "positions_angstrom": [[4.287, 5.839, 10.326], [4.009, 0.845, 5.655], [0.672, 4.032, 12.422], [4.506, 9.771, 5.77], [3.148, 3.468, 6.123], [2.521, 4.906, 6.719], [3.17, 4.929, 9.666], [9.118, 2.958, 9.129], [4.267, 10.251, 11.917], [1.306, 7.897, 9.685], [3.546, 4.543, 13.472], [9.694, 10.24, 12.329], [1.608, 5.138, 10.141], [8.296, 8.163, 12.706], [4.946, 4.808, 14.234], [4.399, 2.02, 8.015], [7.486, 9.611, 5.962], [4.09, 2.019, 9.602], [5.949, 3.493, 14.049], [2.966, 0.908, 9.993], [6.804, 10.519, 12.103], [7.993, 0.663, 5.82], [10.472, 0.589, 6.205], [8.596, 8.468, 5.547], [5.678, 0.179, 11.05], [5.735, 7.711, 11.394], [9.773, 7.464, 6.103], [3.448, 8.718, 5.059], [9.188, 4.302, 8.233], [2.788, 0.375, 11.512], [3.411, 1.947, 6.718], [7.951, 4.7, 10.856], [0.634, 7.739, 5.214], [0.385, 4.38, 10.884], [2.069, 1.305, 7.376], [2.16, 1.454, 12.517], [0.269, 7.705, 12.124], [9.483, 8.736, 11.808], [1.64, 8.046, 11.276], [7.911, 3.215, 10.173], [2.666, 6.396, 6.011], [0.243, 10.16, 8.6], [9.332, 8.629, 10.172], [3.472, 3.413, 10.066], [9.495, 5.258, 10.782], [9.349, 5.873, 6.03], [5.789, 9.879, 9.654], [2.744, 8.524, 16.179], [1.803, 9.629, 11.494], [8.902, 1.745, 8.099], [5.371, 1.709, 10.538], [9.834, 4.478, 6.744], [6.922, 5.682, 10.171], [7.537, 3.415, 13.706], [10.458, 2.92, 10.126], [1.863, 9.152, 6.899], [10.144, 7.732, 7.68], [6.03, 9.548, 5.189], [9.42, 3.087, 5.939], [0.948, 4.583, 6.893], [9.185, 1.55, 6.498], [3.348, 5.159, 8.076], [5.648, 6.712, 10.182], [7.209, 9.273, 7.524], [2.166, 7.961, 5.785], [6.255, 2.646, 17.577], [10.479, 8.593, 9.018], [7.665, 4.535, 12.449], [1.078, 0.036, 7.26], [4.611, 9.432, 7.368], [5.838, 8.989, 8.322], [5.655, 7.423, 8.711], [3.98, 8.039, 17.127], [3.457, 5.142, 18.528], [2.112, 3.674, 23.52], [8.696, 0.991, 18.427], [8.569, 6.656, 19.491], [4.551, 0.165, 23.57], [9.828, 0.945, 16.251], [10.248, 6.448, 14.769], [2.147, 1.927, 21.563], [4.595, 5.045, 15.788], [2.111, 0.174, 23.516], [7.364, 7.168, 23.52], [2.744, 10.12, 15.875], [5.989, 3.668, 22.046], [0.74, 3.671, 22.044], [8.657, 5.417, 23.144], [0.944, 3.777, 19.85], [10.172, 2.03, 19.115], [6.043, 8.802, 14.599], [10.217, 5.496, 19.344], [3.582, 2.466, 16.166], [4.554, 3.667, 23.57], [5.988, 0.166, 22.048], [9.801, 0.17, 23.572], [9.525, 8.77, 18.233], [2.149, 8.919, 21.562], [8.018, 7.153, 15.87], [9.804, 3.669, 23.57], [4.849, 0.21, 17.633], [0.791, 7.19, 19.897], [10.12, 1.922, 21.754], [6.41, -0.19, 19.773], [6.244, 5.418, 17.663], [8.655, 8.917, 23.146], [10.125, 8.922, 21.756], [4.872, 1.917, 21.757], [7.752, 8.579, 19.428], [8.794, 4.015, 19.396], [7.399, 5.42, 21.561], [10.123, 5.419, 21.751], [10.246, 5.84, 17.389], [9.822, 7.841, 16.368], [3.426, 2.53, 18.751], [10.122, 4.484, 15.928], [8.654, 1.919, 23.147], [4.873, 8.916, 21.754], [7.4, 8.913, 21.563], [7.363, 3.671, 23.517], [2.113, 7.168, 23.514], [3.26, 4.031, 19.988], [2.15, 5.416, 21.558], [6.755, 0.804, 17.74], [7.787, 0.788, 15.96], [4.874, 5.417, 21.754], [0.738, 0.172, 22.047], [6.699, 8.733, 17.789], [6.122, 7.237, 19.928], [9.995, 2.949, 17.169], [0.93, 9.06, 19.046], [3.018, 0.918, 17.448], [9.805, 7.167, 23.567], [10.842, 0.245, 19.997], [0.74, 7.168, 22.042], [5.992, 7.166, 22.047], [3.404, 5.416, 23.142], [3.403, 1.918, 23.145], [4.553, 7.166, 23.571], [7.066, 5.181, 19.4], [3.405, 8.915, 23.144], [7.397, 1.917, 21.564], [7.36, 0.168, 23.517], [4.713, 3.849, 17.412], [0.265, 1.842, 14.704], [2.76, 7.213, 12.024], [4.702, 8.98, 19.047], [1.399, 4.406, 15.191], [10.312, 1.748, 12.58], [5.761, 6.187, 13.902], [2.862, 7.659, 14.776], [8.084, 6.419, 13.87], [0.844, 0.898, 17.648], [7.68, 10.093, 14.003], [5.841, 7.192, 16.296], [1.33, 8.229, 17.018], [8.221, 2.039, 13.332], [9.73, 9.577, 15.39], [1.703, 6.067, 13.727], [4.635, 8.172, 13.128], [2.722, 9.852, 18.854], [5.496, 3.949, 19.934], [2.464, 2.728, 14.375], [8.406, 4.258, 14.809]]}, "notes_on_the_results": {"known_limit": "Where our DFT code holds a lanthanide's 4f shell in the core, it uses pslibrary's PAW files with an added f projector. That projector was set by agreement with VASP, so a repeat in VASP isn't wholly independent. "}, "run_times": ["melt and quench of 2 cells with the learned potential PET-MAD, 64 runs (164 atoms): 2,912 to 4,964 s each on 4 vCPUs (AMD EPYC, Intel Xeon).", "r²SCAN relaxation in our DFT code, 128 runs (164 atoms): 131 to 1,145 s each on 16 vCPUs (AMD EPYC, Intel Xeon).", "HSE06 single point in our DFT code, 4 runs (164 atoms): 548 to 1,209 s each on 16 vCPUs (AMD EPYC, Intel Xeon)."]}